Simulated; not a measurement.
{"formula": "LaZnSbO", "space_group": "R-3m", "property": "relaxed structure and formation energy", "method": {"name": "r²SCAN", "program": "dft", "known_error": "On compounds other than oxides and halides in our tests, it missed measured formation enthalpies by 0.06 eV per atom and volumes by 1.6% on average. Its competing phases and elements may have used any of our builds. Put on one zero, their energies agreed within 0.13 meV per atom in nine of ten, but about one magnetic run in fifty ended in another state."}, "notes": ["The values with spin–orbit coupling rest on a further run, with no atom moved. All the others leave it out.", "The hull is built from a list of measured and predicted phases of these elements, in the same method. Most of those were relaxed by a learned potential and then loosely by DFT, which in a few left the potential's cell as it was.", "With spin–orbit coupling a gap in r²SCAN is usually too narrow, so it needn't be nearer the real one than the gap without."], "caution": "Some of these results are doubtful; see the notes after them.", "values": {"formation_energy_eV_per_atom": -1.866, "energy_above_hull_meV_per_atom": 79, "cohesive_energy_eV_per_atom": 4.56, "band_gap_eV": 0.5, "gap_is_direct": false, "least_direct_gap_eV": 0.58, "density_g_per_cm3": 6.42, "volume_Å3_per_atom": 22.11, "magnetic_order": "none", "formation_energy_with_spin_orbit_eV_per_atom": -1.867, "band_gap_with_spin_orbit_eV": 0.31, "least_direct_gap_with_spin_orbit_eV": 0.4, "dimensions_of_bonding": 3, "is_polar": false, "nearest_neighbours_Å": {"La–O": 2.31, "Zn–Sb": 2.62}, "neighbours": {"La": "4 O (1 at 2.31 and 3 at 2.54 Å), 3 Sb at 3.38 Å and 3 La at 3.82 Å", "Zn": "4 Sb (3 at 2.62 and 1 at 2.78 Å) and 3 Zn at 3.11 Å", "Sb": "4 Zn (3 at 2.62 and 1 at 2.78 Å) and 3 La at 3.38 Å", "O": "4 La (1 at 2.31 and 3 at 2.54 Å)"}, "lowest_mixture_of_other_formulas": [{"formula": "La2SbO2", "space_group": "Cmce", "share_of_atoms": 0.625, "formation_energy_eV_per_atom": -2.971, "structure_is_from": "our own calculations"}, {"formula": "ZnSb2", "space_group": "P2_1/c", "share_of_atoms": 0.188, "formation_energy_eV_per_atom": -0.097, "structure_is_by_analogy": true}, {"formula": "Zn", "share_of_atoms": 0.188}], "energy_above_that_mixture_meV_per_atom": 9}, "structure": {"cell": {"a": 4.271, "c": 33.594}, "sites": [["La", "6c", 0, 0, 0.1233], ["Zn", "6c", 0, 0, 0.3051], ["Sb", "6c", 0, 0, 0.388], ["O", "6c", 0, 0, 0.1921]], "relaxed_in": "r²SCAN", "before_relaxation": {"source": "a guess, made by putting other elements into a structure that a learned potential had relaxed, and scaling its cell", "space_group": "R-3m", "cell": {"a": 4.331, "c": 33.099}, "sites": [["La", "6c", 0, 0, 0.1208], ["Zn", "6c", 0, 0, 0.3022], ["Sb", "6c", 0, 0, 0.3915], ["O", "6c", 0, 0, 0.1936]]}}, "notes_on_the_results": {"notes": ["DFT reaches this structure both by itself and after a learned potential has taken the relaxation's first steps. No distortion of lower symmetry was looked for, except any that an order of spins or orbitals brings, so the crystal may be unstable against one.", "With a gap as narrow as this crystal's, r²SCAN can put the wrong valley lowest, as it does in Ge.", "Through its 4 O, La shares edges with 3 La, and corners with 6 La (La–O–La 115°). That count leaves out Zn and Sb.", "The formation energy is relative to double hcp La, hcp Zn, rhombohedral Sb and O₂ molecules.", "The crystal lies 79 meV per atom above another structure of this formula, one from the Materials Project in space group P4/nmm. That structure has a formation energy of −1.945 eV per atom and 21.4 Å³ per atom, and is listed with 8 atoms in its primitive cell. On its own mesh of k-points, that structure's gap is 0.2 eV in r²SCAN (a full calculation, which looks between those k-points, may find it up to 1 eV narrower, or closed). The Materials Project or the COD lists a sample in that space group.", "No moments survive from a start with parallel spins.", "The band gap is indirect, from the zone-boundary point k = (0, 0, 1.5) to Γ. At their nearest, the two edges' k-points lie 0.28 Å⁻¹ apart. The least direct gap lies at Γ. Here k is in the reciprocal axes of the conventional cell.", "In r²SCAN, a gap as narrow as this crystal's is often half the real one, or less."]}, "run_times": {"relaxation_and_ground_state": ["The learned potential PET-MAD, first guess at the structure, which DFT may not use (8 atoms): 13 s on 4 vCPUs (AMD EPYC).", "r²SCAN single point, 6 runs (8 atoms): from 7 s (100 k-points) to 20 s (392 k-points) on 4 vCPUs (AMD EPYC), summing to 70 s.", "r²SCAN relaxation, 3 runs (8 atoms): from 7 s (64 k-points, 2 steps) to 15 s (98 k-points, 6 steps) on 4 vCPUs (AMD EPYC), summing to 32 s.", "r²SCAN single point with band energies, 2 runs (8 atoms, 169 k-points): 7 s (bands at 6 k-points) and 16 s (bands at 88 k-points) on 4 vCPUs (AMD EPYC).", "r²SCAN+SOC single point with band energies, 2 runs (8 atoms, 100 k-points): 8 s (bands at 10 k-points) and 12 s (with a search for the band edges over many further k-points) on 16 vCPUs (AMD EPYC).", "Together these used 15 vCPU-minutes."]}}